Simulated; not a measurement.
{"formula": "Al2Si2O7", "space_group": "C2/m", "property": "point defect", "of": {"defect": "interstitial Si"}, "method": {"name": "r²SCAN supercell at one k-point, searched from several starting structures in PBEsol, corrected for its size, and set against HSE06's band edges", "program": "VASP 6.6.1, with our DFT code for the band edges and the permittivity, and pydefect 0.10.1 for the correction"}, "notes": ["Charges from +4 to −2 were calculated, in a supercell of 88 atoms whose images lie 9.7 Å apart. There, at one mean-value k-point, away from Γ, VASP relaxed 25 defect structures with PBEsol, and then, with r²SCAN, the best at each charge that the defect held. A relaxation stops, often at its first step in the second functional, once it is predicted to gain under 4 meV more in the first or 8 meV in the second, and that gain is counted. One that runs out of steps may have up to 50 meV left. The size correction (after Kumagai and Oba) uses a static permittivity of 7.7 to 18.7 by axis.", "Each charge's spin was chosen at a k-point that splits degenerate levels, and in PBEsol unless another came close there, so a higher one may be the true one. Only its likeliest places were calculated, so a lower one may have been missed. Only the nearest neighbours are listed, so longer bonds may be left out.", "The remaining notes are on the crystal's structure and ground state.", "The gap in r²SCAN is typically 20 to 30% too narrow, by our tests."], "caution": "Some of these results are doubtful; see the notes after them.", "structure": {"cell": {"a": 6.014, "b": 7.963, "c": 4.63, "beta": 104.07}, "sites": [["Al", "4g", 0, 0.3137, 0], ["Si", "4i", 0.233, 0, 0.4004], ["O", "2c", 0, 0, 0.5], ["O", "4i", 0.413, 0, 0.7333], ["O", "8j", 0.2307, 0.1702, 0.2038]], "relaxed_in": "r²SCAN", "starting_structure": "a calculated one from the Open Quantum Materials Database"}, "values": {"stable_charges": null, "transition_levels": null, "formation_energy_with_fermi_level_at_valence_band_top_eV": null, "formation_energy_with_fermi_level_in_mid_gap_eV": null}, "ground_state": {"method": "r²SCAN", "program": "our DFT code", "energy_above_hull_meV_per_atom": 81, "magnetic_order": "none"}, "notes_on_the_results": {"notes": ["The perfect crystal gains by a distortion that a defect or a carrier set off in another calculation, so it is probably unstable at 0 K, and these numbers are for the undistorted form.", "The band edges are HSE06's, by our DFT code, 7.3 eV apart. Aligned by the mean electrostatic potential, HSE06's valence-band top lies 0.89 eV below r²SCAN's, and its conduction-band bottom 0.18 eV above r²SCAN's, whose gap is 6.23 eV with the supercell's settings. Unless it is said below, a deep level stays put while those edges move, so its depth changes by that edge's shift.", "The defect's levels aren't settled, since at a charge of +2, 0, −1 and −2 the whole cell rearranged. Started from the same rearrangement, the perfect supercell gains nothing that matters in PBEsol, so the rearrangement is the defect's own, and reaches too far for this cell.", "The study goes on without counting those runs of the defect, so none of the numbers below is settled. That leaves no calculated state at a charge of −1 and −2, though one there may be stable. It may lie far lower, so any formation energy below may be far too high, and any charge beyond those that were calculated is a guess. As the Fermi level rises through the gap, the defect's charge goes from +4 to +1, then 0. (+4/+1) lies 4.16 eV above the valence-band top and 3.13 eV below the conduction-band bottom. It takes more than one electron at once (negative U), and there the charge +3 lies 1.04 eV higher and +2 lies 0.15 eV higher. (+1/0) lies 5.63 eV above the valence-band top and 1.67 eV below the conduction-band bottom.", "At a charge of +1, with one unpaired electron and 56% of the atoms' spin on one Si, it has 2 O at 1.77 to 1.81 Å, and one Al atom has moved 1.2 Å away from it. At a charge of +4, it has 5 O at 1.68 to 1.74 Å. At a charge of 0, it has 3 O at 1.77 to 2.08 Å, and one O atom has moved 1.0 Å away from it.", "Formation energy, not settled: 3.22 eV with the Fermi level in mid-gap (−11.37 eV at the valence-band top and 6.75 eV at the conduction-band bottom), under the conditions of growth that favour the defect most, with a chemical potential, counted from the element at 0 K, of 0.00 eV for Si, in equilibrium with elemental Si. Under the conditions that favour it least, it costs 6.86 eV more. Where the energy is below zero, the defect would form until it had moved the Fermi level. These energies put the crystal 81 meV per atom above its competing phases of other formulas, so it is taken as level with them, which narrows the chemical potentials' range or fixes them.", "At a charge of +1 the defect can capture a hole from the valence-band top, which frees 4.01 eV. Its luminescence isn't settled, since its levels aren't, so these numbers are only for information. The atoms then move, by 12.1 amu^½ Å in mass-weighted distance, and give 1.10 eV to phonons, so the emission peaks at 2.91 eV. Of that relaxation, 0.47 eV is the correction for the cell's size, mostly for the ions' polarisation beyond it. The motion and its forces are only those within the cell. By the forces that set off that motion, the phonons' mean energy is 86 meV, and so the Huang–Rhys factor is 13. That makes the band 0.72 eV wide at half its height in the cold, and 0.75 eV at 300 K. The two states' parabolas cross 1.9 eV up, which is the classical barrier to capture without light. Any error in HSE06's gap passes into these energies. This capture is at the level (+2/+1), 4.01 eV above the valence-band top and 3.28 eV below the conduction-band bottom. That isn't among the levels above, since the state at a charge of +2 misses being stable by 0.15 eV where it comes nearest. In that state, it has 3 O at 1.73 to 1.80 Å, and 3 O atoms have moved 0.6 to 0.7 Å off their sites.", "At a charge of +2, 0, −1 and −2 at least one starting structure didn't settle, or rearranged the whole cell, and is left out.", "These further numbers aren't settled. States at a charge of +2, 0, −1 and −2 aren't counted, since the whole cell rearranged. If they are counted, then by r²SCAN's own states, at +4, +3, +2, +1, 0, −1 and −2, (+4/+2) lies 3.17 eV above the valence-band top, (+2/−2) lies 1.97 eV below the conduction-band bottom, the uncounted state at a charge of 0 misses being stable by 0.36 eV and the uncounted state at a charge of −1 misses being stable by 0.31 eV. The formation energy in mid-gap is then 2.27 eV, under the conditions of growth that favour the defect most.", "The remaining notes are on the crystal's structure and ground state.", "Another structure of this formula, one from the Materials Project in space group C2/c, lies 73 meV per atom below the crystal."], "on_the_method": {"known_error": "This sort of defect wasn't checked systematically, but donors' levels deeper than 0.1 eV were 0.4 eV from measured ones on average, and anion vacancies' 0.6 eV; formation energies were 0.5 eV off for Schottky and Frenkel pairs, nearly all in halides, and a like calculation of neutral oxygen vacancies was 0.8 eV off."}}, "run_times": {"this_property": ["Our DFT code, r²SCAN single point (11 atoms, 80 k-points): 5 s on 4 vCPUs (AMD EPYC).", "Our DFT code, HSE06 single point with band energies (11 atoms, 48 k-points, bands at 1 k-point): 17 s on 16 vCPUs (AMD EPYC).", "Our DFT code, r²SCAN single point with band energies (11 atoms, 192 k-points, bands at 4 k-points): 8 s on 4 vCPUs (AMD EPYC).", "Our DFT code, r²SCAN DFPT Γ-point phonons, permittivity and Born charges with their ground state (11 atoms, 80 k-points, further k-points of its own for the field's response): 12 s on 16 vCPUs (AMD EPYC).", "pydefect, finite-size charge corrections, 32 runs: 2 to 3 s each on 4 vCPUs, summing to 75 s.", "Its runs, timed or not, include those on the perfect crystal, and any on an element, but not those behind its hull of competing phases."]}}